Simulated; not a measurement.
{"formula": "CrPt9In2", "space_group": "P4/mmm", "property": "altermagnetism and spin splitting", "method": {"name": "r²SCAN", "program": "dft", "known_error": "Its classing of a given order agreed with a second analysis for all 137 antiferromagnets in our tests, so it is as sure as the calculated order and structure."}, "notes": ["These values belong to the calculated collinear order, which may well not be the real one, and another order would have others.", "The values leave out spin–orbit coupling.", "The remaining notes are on the crystal's structure and ground state.", "r²SCAN puts the magnetic metals Cr, Fe and Co too low in energy beside many of their compounds, so one that has been made can seem unstable, most of all where that element is among its competing phases.", "r²SCAN can give a metal moments that are too large, or that the real one lacks, and can choose the wrong order."], "caution": "The crystal's structure or ground state is in some doubt; see the notes after the results.", "values": {"is_altermagnet": false, "largest_spin_moment_within_a_sphere_μB": 2.97}, "structure": {"cell": {"a": 3.978, "c": 11.916}, "sites": [["Cr", "1a", 0, 0, 0], ["Pt", "1c", 0.5, 0.5, 0], ["Pt", "2e", 0, 0.5, 0.5], ["Pt", "2h", 0.5, 0.5, 0.3291], ["Pt", "4i", 0, 0.5, 0.1578], ["In", "2g", 0, 0, 0.3309]], "relaxed_in": "r²SCAN", "starting_structure": "a calculated one from the Alexandria database"}, "ground_state": {"method": "r²SCAN", "program": "dft", "energy_above_hull_meV_per_atom": 3, "magnetic_order": "antiferromagnetic", "kind_of_order_is_decided_in_this_method": false}, "notes_on_the_results": {"notes": ["In the calculated order, spins are parallel out to 11.25 Å, and opposed in all of the Cr–Cr pairs at 11.92 Å and in none at 11.94 Å. The real crystal's pattern can be another.", "It isn't an altermagnet, since a translation takes one spin's atoms to the other's, which makes the two spins' bands the same at every k-point. None of the orders that were searched is one.", "The remaining notes are on the crystal's structure and ground state.", "The magnetic order is undecided, since the lowest states are too close to rank with confidence."]}}